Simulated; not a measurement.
{"formula": "YAuSn", "space_group": "F-43m", "property": "electronic permittivity and Born charges", "method": {"name": "HSE06 perturbation theory, with the ions held, on the structure from r²SCAN", "program": "dft", "known_error": "In our tests of HSE06 on 19 crystals without moments, the electronic permittivity was typically 2% from the measured one, and at worst 35% too low."}, "notes": ["The indices and the reflectance, at normal incidence, hold well below the gap and above the vibrations, and the polarisability is by Clausius and Mossotti's relation.", "The structure's stability wasn't tested in HSE06.", "The remaining notes are on the crystal's structure and ground state.", "In an intermetallic compound, boride, carbide or silicide of a transition metal, the gap in r²SCAN can be too wide as well as too narrow.", "With spin–orbit coupling a gap in r²SCAN is usually too narrow, so it needn't be nearer the real one than the gap without."], "caution": "Some of these results are doubtful; see the notes after them.", "structure": {"cell": {"a": 6.697}, "sites": [["Y", "4a", 0, 0, 0], ["Au", "4c", 0.25, 0.25, 0.25], ["Sn", "4b", 0.5, 0.5, 0.5]], "relaxed_in": "r²SCAN", "starting_structure": "a calculated one from the Alexandria database"}, "values": {"electronic_permittivity": 18.4, "refractive_index": 4.29, "principal_refractive_indices": [4.289, 4.289, 4.289], "birefringence": 0.0, "reflectance_below_the_gap": 0.387, "electronic_polarisability_Å3_per_formula_unit": 15.3, "electronic_permittivity_tensor": [[18.4, 0, 0], [0, 18.4, 0], [0, 0, 18.4]], "born_charges_e": [{"site": "Y", "mean": 1.48}, {"site": "Au", "mean": -1.43}, {"site": "Sn", "mean": -0.05}]}, "ground_state": {"method": "r²SCAN", "program": "dft", "energy_above_hull_meV_per_atom": 0, "magnetic_order": "none"}, "notes_on_the_results": {"notes": ["Where the gap without exact exchange is narrow or closed, as it is here, HSE06's electronic permittivity can be far off.", "Spin–orbit coupling closes the gap in r²SCAN, so these values, which leave it out, may be far off.", "The remaining notes are on the crystal's structure and ground state.", "Spin–orbit coupling takes the ground state's density of states at the Fermi level from 0.00 to 0.03 per eV per atom."]}, "run_times": {"this_property": ["HSE06 single point (3 atoms, 5×5×5 k-mesh): 5 s on 16 vCPUs (AMD EPYC).", "HSE06 DFPT permittivity and Born charges with their ground state (3 atoms, 5×5×5 k-mesh, 8×8×8 non-uniform k-mesh for the field's response in a reduced basis, 3×3×3 k-mesh for the exact exchange in that response): 60 s on 16 vCPUs (AMD EPYC).", "Together these used 17 vCPU-minutes."]}}